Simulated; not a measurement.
{"formula": "C19H10ClNO4", "space_group": "Cc", "property": "band gap", "method": {"name": "HSE06, without phonons or spin–orbit coupling, but for the values that name the coupling", "program": "dft", "known_error": ""}, "values": {"band_gap_eV": 1.98, "gap_type": "direct", "valence_top_at": "Γ", "conduction_bottom_at": "Γ", "least_direct_gap_eV": 1.98, "band_gap_with_spin_orbit_eV": 1.98}, "structure": {"cell": {"a": 10.869, "b": 10.127, "c": 13.522, "beta": 108.58}, "sites": [["C", "4a", 0, 0.0147, 0], ["C", "4a", 0.0025, 0.3208, 0.6539], ["C", "4a", 0.0449, 0.0444, 0.1099], ["C", "4a", 0.0781, 0.328, 0.2982], ["C", "4a", 0.0926, 0.2952, 0.514], ["C", "4a", 0.104, 0.2812, 0.6189], ["C", "4a", 0.1013, 0.3528, 0.0344], ["C", "4a", 0.143, 0.3795, 0.1418], ["C", "4a", 0.1796, 0.3819, 0.9745], ["C", "4a", 0.1844, 0.2679, 0.367], ["C", "4a", 0.2014, 0.253, 0.4774], ["C", "4a", 0.2637, 0.4371, 0.1887], ["C", "4a", 0.3004, 0.4383, 0.0217], ["C", "4a", 0.3442, 0.4662, 0.1289], ["C", "4a", 0.3769, 0.1126, 0.9802], ["C", "4a", 0.3904, 0.1245, 0.0854], ["C", "4a", 0.4644, 0.1374, 0.8337], ["C", "4a", 0.4709, 0.4783, 0.6717], ["C", "4a", 0.4777, 0.1533, 0.9444], ["H", "4a", 0.0077, 0.0409, 0.2551], ["H", "4a", 0.0105, 0.3079, 0.7353], ["H", "4a", 0.0062, 0.3097, -0.0008], ["H", "4a", 0.1419, 0.0838, 0.1408], ["H", "4a", 0.1494, 0.3597, 0.8918], ["H", "4a", 0.1919, 0.238, 0.6714], ["H", "4a", 0.2964, 0.4624, 0.2709], ["H", "4a", 0.2892, 0.0715, 0.9261], ["H", "4a", 0.3134, 0.0905, 0.1136], ["H", "4a", 0.4595, 0.1353, 0.6548], ["O", "4a", 0.0597, 0.0287, 0.9386], ["O", "4a", 0.3016, 0.2062, 0.5383], ["O", "4a", 0.3653, 0.0964, 0.7692], ["O", "4a", 0.3755, 0.4637, 0.9602], ["N", "4a", 0.0555, 0.3539, 0.196], ["Cl", "4a", 0.3027, 0.1948, 0.326]], "relaxed_in": "r²SCAN+rVV10", "starting_structure": "a measured one from the Crystallography Open Database"}, "ground_state": {"method": "r²SCAN+rVV10", "program": "dft", "energy_above_hull_meV_per_atom": 286, "band_gap_eV": 1.33, "magnetic_order": "none"}, "notes_on_the_results": {"notes": ["Spin–orbit coupling doesn't change the gap in r²SCAN on this structure, and so is taken not to change HSE06's."]}, "run_times": {"this_property": ["HSE06 single point with band energies (70 atoms, 18 k-points, bands at 4 k-points): 2.3 min on 32 vCPUs (Intel Xeon).", "r²SCAN single point, 2 runs (70 atoms): 15 s (18 k-points) and 62 s (60 k-points) on 16 vCPUs (Intel Xeon).", "r²SCAN single point with band energies, 2 runs (70 atoms, 18 k-points): 29 s (bands at 21 k-points) and 71 s (bands at 52 k-points) on 16 vCPUs (Intel Xeon).", "r²SCAN+SOC single point with band energies (70 atoms, 18 k-points, with a search for the band edges over many further k-points): 3.9 min on 16 vCPUs (Intel Xeon).", "Together these used 3.0 vCPU-hours.", "Of these, the runs added for a study of the band edges with spin–orbit coupling (methods run: r²SCAN, r²SCAN+SOC) used 1.8 vCPU-hours.", "A calculation may also rest on runs that weren't added for it."]}}